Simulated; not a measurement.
{"formula": "Sr2YBiCu2O7", "space_group": "Ima2", "property": "effective masses", "method": {"name": "r²SCAN without spin–orbit coupling or phonons, as the bare bands' conductivity masses, averaged over each edge's carriers at 300 K", "program": "The DFT code and BoltzTraP2 26.3.1", "known_error": "We have no test on magnets, whose masses depend strongly on the functional."}, "notes": ["A carrier's mass is the harmonic mean over directions.", "The distance to the next band is the least at one k-point, among the states within 0.1 eV of the edge.", "Spin–orbit coupling on its heavy atoms can change the masses markedly.", "The moments are held in their order, which a real crystal may have lost at 300 K. Another order, even of nearly the same energy, can halve or double a heavy mass.", "Coordinates of k are in the reciprocal axes of the conventional cell.", "The remaining notes are on the crystal's structure and ground state.", "r²SCAN binds monovalent Cu in oxides too weakly against divalent Cu and the metal, by about 0.1 eV for each Cu atom in our test against measurement. So it makes Cu₂O unstable against CuO and Cu, though the real one is stable.", "r²SCAN can choose the wrong magnetic order, or give one to a crystal that really has none."], "caution": "Some of these results are doubtful; see the notes after them.", "structure": {"cell": {"a": 24.893, "b": 5.384, "c": 5.352}, "sites": [["Sr", "8c", 0.1388, 0.0066, 0], ["Y", "4a", 0, 0, 0.0052], ["Bi", "4b", 0.25, 0.0093, 0.5217], ["Cu", "8c", 0.0662, 0.5004, 0.0047], ["O", "4b", 0.25, 0.1014, 0.9205], ["O", "8c", 0.0587, 0.7499, 0.255], ["O", "8c", 0.0582, 0.25, 0.2549], ["O", "8c", 0.1594, 0.4902, 1.0107]], "relaxed_in": "r²SCAN", "starting_structure": "a calculated one from the Materials Project"}, "values": {"electron_mass_mₑ": 1.0, "electron_masses_by_direction_mₑ": {"along b": 0.7, "along c": 0.71, "along a": 7.0}, "electron_density_of_states_mass_mₑ": 1.6, "effective_density_of_conduction_states_at_300_K_per_cm3": 5.1e+19, "conduction_bottom_at": "zone-boundary point k = (0, 0.5, 0.5)", "distance_to_the_next_conduction_band_of_its_spin_eV": 0.02, "hole_mass_mₑ": 0.71, "hole_masses_by_direction_mₑ": {"along b": 0.43, "along c": 0.54, "along a": 20}, "hole_density_of_states_mass_mₑ": 3.0, "effective_density_of_valence_states_at_300_K_per_cm3": 1.3e+20, "valence_top_at": "near k = (0.02, 0.49, 0)", "distance_to_the_next_valence_band_of_its_spin_eV": 0.0}, "ground_state": {"method": "r²SCAN", "program": "dft", "energy_above_hull_meV_per_atom": 28, "magnetic_order": "antiferromagnetic"}, "notes_on_the_results": {"notes": ["HSE06 puts the conduction bottom near k = (0, 0.4, 0.4), so the electrons' masses may differ from these.", "HSE06 puts the valence top near k = (0, 0.4, 0), so the holes' masses may differ from these.", "The gap of these bands, 0.49 eV, is well under HSE06's, 2.17, but HSE06 can overstate the gaps of such compounds, so either may be the nearer.", "The remaining notes are on the crystal's structure and ground state.", "Without a U, the gap in r²SCAN of a compound with moments on an open d shell can be several times too narrow."]}, "run_times": {"this_property": ["r²SCAN single point with band energies, 7 runs (26 atoms, 100 k-points, spin-polarised): from 60 s (bands at 1 k-point) to 8.3 min (bands at 320 k-points) on 16 vCPUs (Intel Xeon), summing to 30 min.", "BoltzTraP2, band interpolation and Boltzmann transport (26 atoms, 12 bands, 824 irreducible k-points): 32 s on 4 vCPUs (AMD EPYC).", "Together these used 8.1 vCPU-hours."]}}